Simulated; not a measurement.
{"formula": "IrAgGa4", "space_group": "Cmmm", "property": "plasma frequency and Fermi velocity", "method": {"name": "r²SCAN", "program": "The DFT code and BoltzTraP2 26.3.1", "known_error": "In our tests on 28 metals, its plasma frequencies missed the measured ones by 13% in the median and were mostly too high, most of all in the magnets Fe and FeSn, at 1.7 and 2.6 times the measured."}, "notes": ["BoltzTraP2 interpolated the bands from 340 irreducible k-points. The sums over the Fermi surface are at 300 K, without spin–orbit coupling. The plasma frequency is Drude's, unscreened. All electrons are taken to have one mean free path λ, which isn't calculated. Correlations that make electrons heavier are left out."], "structure": {"cell": {"a": 6.58, "b": 11.073, "c": 2.882}, "sites": [["Ir", "2a", 0, 0, 0], ["Ag", "2b", 0.5, 0, 0], ["Ga", "8q", 0.225, 0.1398, 0.5]], "relaxed_in": "r²SCAN", "starting_structure": "a calculated one from the Alexandria database"}, "values": {"plasma_frequency_eV": 5.19, "rms_fermi_velocity_1e5_m_per_s": 8.66, "resistivity_times_mean_free_path_1e-16_ohm_m2": 16.4, "lowest_plasma_frequency_eV": 4.9, "highest_plasma_frequency_eV": 5.38, "resistivity_times_mean_free_path_along_best_axis_1e-16_ohm_m2": 15.8, "resistivity_times_mean_free_path_along_worst_axis_1e-16_ohm_m2": 17.1}, "ground_state": {"method": "r²SCAN", "program": "dft", "energy_above_hull_meV_per_atom": 97, "magnetic_order": "none"}, "notes_on_the_results": {"notes": ["The plasma frequency is 5.38 eV along b, 5.29 along a and 4.90 along c, with a root mean square of 5.19. On their own k-mesh, these sums have 0.24 states per eV and atom at the Fermi level.", "The resistivity times λ is 15.8 × 10⁻¹⁶ Ω m² along b, 16.2 along a and 17.1 along c, with a harmonic mean of 16.4."]}, "run_times": {"this_property": ["r²SCAN single point with band energies (6 atoms, 420 k-points, bands at 120 k-points): 20 s on 4 vCPUs (Intel Xeon).", "r²SCAN single point with band energies, 2 runs (6 atoms, 420 k-points): 11 s (bands at 340 k-points) and 14 s (bands at 320 k-points) on 16 vCPUs (Intel Xeon).", "BoltzTraP2, band interpolation and Boltzmann transport, 2 runs (6 atoms, 4 bands): 9 s (120 irreducible k-points) and 12 s (340 irreducible k-points) on 4 vCPUs (AMD EPYC).", "Together these used 9.4 vCPU-minutes."]}}